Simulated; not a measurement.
{"formula": "Mg8Ir2Sn", "space_group": "Immm", "property": "Bader charges", "method": {"name": "r²SCAN, with Bader's analysis of the density", "program": "our DFT code", "known_error": "In our tests on over 100 crystals, our DFT code's and VASP's mean charges of an element differed by 0.01 e in the median, and by about 0.3 e at most, in perchlorates, where our DFT code's match a calculation with all the electrons."}, "notes": ["A Bader charge is not an oxidation state: in a salt it's usually smaller, and in an alloy it also counts how the atoms share the space.", "Our own script averages the atoms' charges, and gives any maximum of the density on a bond between two like atoms of a non-metal or metalloid to those atoms.", "Electrons between the atoms, as in an electride, count as an atom's unless the density has a maximum there.", "The values leave out spin–orbit coupling."], "values": {"mean_charges_e": {"Mg": 1.5, "Ir": -4.49, "Sn": -3.01}, "mean_basin_volumes_Å3": {"Mg": 6.8, "Ir": 52.2, "Sn": 50.3}}, "structure": {"cell": {"a": 4.422, "b": 6.945, "c": 13.638}, "sites": [["Mg", "4g", 0, 0.3065, 0], ["Mg", "4i", 0, 0, 0.1651], ["Mg", "8l", 0, 0.2175, 0.3366], ["Ir", "4j", 0.5, 0, 0.3169], ["Sn", "2b", 0, 0.5, 0.5]], "relaxed_in": "r²SCAN", "starting_structure": "a calculated one from the Alexandria database"}, "ground_state": {"method": "r²SCAN", "program": "our DFT code", "energy_above_hull_meV_per_atom": 48, "magnetic_order": "none"}, "run_times": {"this_property": ["Our DFT code, r²SCAN single point with Bader charges (11 atoms, 432 k-points): 48 s on 4 vCPUs (Intel Xeon)."]}}